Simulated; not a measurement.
{"film": "amorphous In–Ga–Zn oxide (In:Ga:Zn = 1:1:4)", "defect": "a proton", "series": "Protons in whole cells of amorphous In–Ga–Zn oxides, from film to film", "method": "Plane-wave PAW DFT in our DFT code, at the one k-point (¼, ¼, ¼) and at the film's own fixed lattice. r²SCAN found the structures, with the middle of a smooth cutoff at 330 eV in the searches and then at 540 eV. HSE06, DD-PBE0 and HISS are single points at those structures, at 510 eV. DD-PBE0 has 1/ε∞ = 0.272 of exact exchange, by the film's calculated ε∞, and HISS is a double range-separated hybrid. An even number of electrons was relaxed without spin, and then tested for a lower magnetic state in r²SCAN, but not in the hybrids. \"HSE06, relaxed\" has each structure converged again in HSE06. The search alone was at the k-point (½, ½, ½). A site is named by the metals about its O in the perfect film. The proton was relaxed from three starts on every O, and from more on the lower ones, with no anneal of the film. The hydride was relaxed in holes throughout the cell, and again about the lowest. A minimum or a hop wasn't kept if its atoms that move over 0.5 Å are 20 or more, and form a chain across the cell, and so join their own images. A glass can relax for good when it's disturbed. So at low or limiting minima the defect was undone and the film relaxed, and any gain of over 0.05 eV was added back there, and at each minimum that is nearer to that film than to the first. That test can miss a gain, so a low site may still owe some of its depth to one. It can also find a gain that a form hadn't taken, which puts that form too high. H⁻ was also searched at a few single sites of the same cell, at (¼, ¼, ¼) and with its hops. The lowest of those forms count too where, after tests for a chain and for a gain, they lie clearly under the others in r²SCAN or in a hybrid's single point. At −1, H was also searched throughout the cell as a hydroxyl beside two electrons that metals trap, mostly by drawing two metals together as the O between them made way. That search was at (¼, ¼, ¼), and passed over any form whose undoing left the glass itself lower. Each such form has its own correction for images. It had no hops, so how fast it arises is unknown. The table's energies are r²SCAN single points at 540 eV on the search's structures. An O's lowest minimum may also be one that the search for hops came upon, and the low sites were searched hardest. The cell's lowest were relaxed again at 540 eV. A linear fit of ours, of the hybrids' energies to interatomic distances, then picked any further minima of charge +1 that a hybrid might put under the lowest, and up to three of those were converged too. One was passed over if it lay in another relaxed film, or if its own or a neighbour's undoing showed a gain in r²SCAN, or by that fit one of over half its depth in a hybrid. No value is the fit's. A formation energy has the Fermi level at the same method's conduction edge, with the atoms at rest, counts O from ½O₂ and H from ½H₂, and has Kumagai and Oba's correction for a charge's images, as the mean over the cell's converged structures at that charge. The level is the Fermi level at which the lowest forms that were found at the two charges tie, wherever they lie in the cell. It's counted from that edge, so one in the gap is negative. Lengths, charges and harmonic wavenumbers are r²SCAN's. In, Ga and Zn count as bonded to O within 2.65, 2.35 and 2.5 Å, and to H within 2.45, 2.2 and 2.25. A bond to O is broken or made if it passes that by 0.15 Å on both sides.", "film's_making": "The film is modelled by 6 cubic, periodic and stoichiometric cells of 156 atoms, with no surface and no hydrogen of their own. A learned potential cooled each from a melt, at 10 K/ps from 1,900 to 700 K, at no pressure. 2 more of this film's cells were dropped for beginning to crystallise. r²SCAN relaxed the cells to zero pressure, though a cube keeps a shear stress of about 1 GPa, and aged them: it put a vacancy (neutral, and +2) or a proton at each O, or a hydride beside each metal atom, relaxed, undid that and relaxed again, and kept any form that was over 0.04 eV lower with no O–O or metal–metal bond. A wider search can still find lower ones. A sputtered or ALD film isn't made so, and its structure may differ.", "known_errors": "In six cells of different compositions, r²SCAN's search for the proton went on with more starts at every O and about 70% more hops, which lowered the lowest site in one, by 0.06 eV. An anneal by a learned potential, of 32 ps at up to 900 K, then led to a deeper site in two, by 0.12 and 0.18 eV (9 and 15% of the long-range barrier), or in all six, by up to 0.5, if changes that span the cell count. None of those cells was of lowered density. Some of a site's depth in a hybrid may be a gain of the film's that r²SCAN lacks. The remaining tests were of defects at single sites in such films. Forms in five compositions were relaxed again in cells eight times as large, in r²SCAN at the lower cutoff and with no new search. Some bare vacancies then gave their electrons to the band, and fell by 0.4 to 1.5 eV (30% of r²SCAN's gap or more), so the small cell can hold forms that a film wouldn't. They were all three neutral ones whose filled level lay within 0.3 eV of the conduction edge, three of 13 from there to 0.7, and seven of nine at +1 within 0.6, but none of 13 deeper forms. With electrons kept at the defect, 39 levels moved by 0.05 eV (root mean square; 4% of that gap), and 81 formation energies by 0.06, but 20 others, in which more than five atoms move over 0.5 Å, by 0.18 (15%). At the same structures, 16 r²SCAN levels differed in VASP by 0.04 eV, and 40 formation energies by 0.07 (root mean squares; 3 and 5% of the gap). From each method's conduction edge, 29 levels lay on average 0.57 eV higher in r²SCAN than in the RPA with G₀W₀'s edge, and 0.40 higher in HSE06 (19 and 14% of G₀W₀'s gap). DD-PBE0's and HISS's differed from the RPA's by 2 and 5% of it (root mean squares), though their gaps are 17% wider. Those tests were made before the hydroxyl was searched at −1. With about twice the starts its energy stayed within 0.05 eV at 17 of 24 sites, fell at six, by up to 0.3 eV (about 25% of r²SCAN's gap), and rose at one, by 0.4. A site then also starts from the whole cell's other minima, which lowered about one in eight, by a median of 0.3 eV and up to 1.2. Others may be missed by as much. In cells eight times as large, 20 forms with two electrons trapped beside one H were relaxed again too. Five of the nine whose filled level lay over r²SCAN's conduction edge or within 0.3 eV of it gave them to the band, but none of 11 deeper ones. With their electrons kept, their levels moved by 0.05 eV (root mean square; 3% of r²SCAN's gap). With the hydroxyl, 13 r²SCAN levels differed in VASP by 0.02 eV (2% of the gap), and 11 lay on average 0.57 eV over the RPA's, HSE06's 0.36 over, DD-PBE0's 0.04 under and HISS's 0.06 over (19, 12, 1 and 2% of G₀W₀'s gap). The correction for images puts its whole charge at the H, which by a model of two point charges lowers its level by about 0.02 eV.", "lab_check": "We found no measured thermodynamic level or formation energy of this defect in an amorphous film, so those and their trends with composition are unchecked. r²SCAN and HSE06 make H a shallow donor in crystalline ZnO, In₂O₃ and β-Ga₂O₃, as H or muonium is observed to be, while DD-PBE0 and HISS put its (+1/−1) level 0.3 eV under β-Ga₂O₃'s conduction edge. In dense amorphous InGaZnO₄ each method makes the lowest H⁺ stabler than the lowest H⁻ up to the conduction edge, in all eight cells, and in HSE06 no neutral atom was stable at any of 58 sites, as measured carriers and muons imply. A hydroxyl beside two trapped electrons, which was searched after that check, is stabler than the cell's lowest H⁺ at the edge in one of them in DD-PBE0 and HISS, and in none in r²SCAN or HSE06. With no bar set, H⁻'s filled level there (at the 50 or so sites where it stood out from the valence band) was on average 27% shallower in HSE06 than a measured state that grows with H but may be OH's, and 3 to 6% deeper in HISS and DD-PBE0. Five of hydrogen's harmonic wavenumbers in crystalline ZnO and In₂O₃ were 5.3% from measured ones in r²SCAN (root mean square, with the stretches' anharmonicity taken out), which just misses our bar of 5%. HSE06's gap of amorphous InGaZnO₄ is 21% under measured ones, and DD-PBE0's and HISS's are 8 to 9% over.", "cell": {"name": "cell 2", "atoms": "In12 Ga12 Zn48 O84", "side_Å": 12.43, "film's_density_g/cm³": 5.7, "defects_per_cm³": "5e+20"}, "table_in_r²SCAN": {"columns": "the O and its metals; and at its lowest minimum, H's distances to that O and to the next in Å, the furthest move of an atom of the film in Å, and the energy. Energies are in eV, over the table's lowest.", "rows": ["72 InZn3 0.973 2.09 1.2 1.19", "73 InGaZn 1.009 1.64 1.6 0.38", "74 GaZn3 0.979 1.88 1.0 0.60", "75 Zn4 0.999 1.58 1.3 0.67", "76 Zn3 0.994 1.74 2.0 0.56", "77 GaZn3 0.985 1.93 0.8 0.47", "78 InGaZn2 0.980 2.10 0.9 0.94", "79 InZn3 0.986 1.88 0.8 0.77", "80 InZn3 0.975 2.21 1.3 0.73", "81 Ga2Zn2 0.987 1.85 0.3 1.55", "82 InZn3 1.051 1.47 1.2 0.27", "83 Zn3 0.995 1.84 0.6 0.67", "84 InZn3 0.967 2.48 0.9 0.79", "85 Zn4 1.014 1.63 0.9 0.54", "86 InZn3 0.992 1.72 1.1 0.21", "87 InZn3 0.970 2.36 1.1 0.87", "88 GaZn3 0.981 2.09 0.8 2.01", "89 Ga2Zn2 0.987 2.14 1.2 1.98", "90 Zn4 1.003 1.61 1.2 0.90", "91 Zn4 1.010 1.61 0.7 0.78", "92 In2GaZn 1.032 1.55 1.0 0.95", "93 Zn4 0.974 2.19 0.4 1.36", "94 InGaZn2 0.984 1.95 0.8 0.44", "95 Zn4 1.009 1.69 0.9 0.70", "96 In2Zn 0.976 1.92 0.2 0.34", "97 In2Zn2 0.976 1.92 1.3 0.79", "98 InGaZn2 1.002 1.70 0.5 1.13", "99 In2Zn2 0.985 1.86 0.4 0.92", "100 In2Zn2 0.997 1.64 1.0 0.50", "101 GaZn2 0.992 1.70 1.2 0.72", "102 InGaZn2 1.034 1.54 0.9 0.89", "103 In2Zn2 0.973 2.33 0.8 1.27", "104 Ga2Zn2 0.975 2.45 1.6 1.86", "105 Ga2Zn2 1.039 1.50 1.2 1.32", "106 Zn4 0.977 2.04 1.1 1.13", "107 InGaZn2 1.013 1.51 0.8 0.76", "108 In2Zn 0.987 1.79 0.3 0.52", "109 InZn3 0.975 2.41 1.0 0.85", "110 Zn4 0.971 2.67 0.8 1.14", "111 In3Zn 0.992 1.79 0.4 1.30", "112 Zn3 1.024 1.63 1.0 0.78", "113 In3Zn 0.978 2.03 1.2 0.37", "114 GaZn2 0.986 1.85 0.3 1.01", "115 InZn3 0.978 2.04 0.7 1.26", "116 Zn4 0.974 2.25 1.1 0.41", "117 InZn3 1.014 1.57 0.9 0.91", "118 GaZn3 1.046 1.50 1.3 0.59", "119 In2Zn2 0.978 2.07 0.9 0.40", "120 InZn3 0.972 2.25 0.7 1.16", "121 Zn3 0.967 2.20 0.7 0.26", "122 InGaZn2 0.985 1.84 0.3 1.13", "123 InGaZn2 0.997 1.72 1.1 1.54", "124 InGaZn 0.973 2.42 0.3 0.98", "125 InZn3 0.977 1.98 0.9 0.50", "126 InZn3 0.993 1.76 0.6 1.16", "127 InGaZn2 0.983 1.66 0.9 1.09", "128 Ga2Zn 0.986 1.75 0.6 0.98", "129 GaZn2 1.040 1.43 1.2 0.51", "130 In2Zn2 0.999 1.64 1.3 0.79", "131 Ga2Zn 0.970 1.88 1.2 0.80", "132 GaZn3 1.006 1.63 1.2 1.48", "133 Ga2Zn 1.002 1.75 0.3 1.75", "134 Zn4 1.020 1.61 0.5 1.80", "135 In2Zn 0.998 1.59 1.9 0.10", "136 InGa2 0.979 2.27 0.3 1.23", "137 InGaZn 0.995 1.91 0.4 1.08", "138 InZn3 0.991 1.94 0.7 1.50", "139 In3Zn 0.970 2.39 0.9 1.08", "140 In2Zn2 1.027 1.62 0.5 1.19", "141 GaZn3 1.043 1.54 0.5 1.94", "142 In2Zn2 1.019 1.58 1.1 0.62", "143 InZn3 0.972 1.88 0.6 0.99", "144 InZn3 1.012 1.54 1.8 0.00", "145 InGa2Zn 0.997 1.72 1.2 1.54", "146 InGaZn 0.980 1.96 0.2 0.55", "147 InGaZn2 1.033 1.52 0.6 0.82", "148 GaZn3 0.985 1.95 0.9 1.00", "149 Zn3 0.970 2.22 1.1 0.36", "150 InZn3 1.001 1.63 1.4 0.66", "151 Ga2Zn 0.984 1.89 0.8 0.94", "152 Zn4 0.985 1.88 1.0 0.63", "153 Ga3 0.982 1.78 1.2 1.45", "154 In2Ga 0.983 1.90 0.3 0.98", "155 GaZn3 0.992 1.73 1.3 0.96"], "mean_eV": 0.92, "standard_deviation_eV": 0.44, "mean_by_metals_eV": {"In2Zn": "0.32 at 3 sites", "Zn3": "0.53 at 5 sites", "InGaZn": "0.74 at 4 sites", "GaZn2": "0.75 at 3 sites", "In2Zn2": "0.81 at 8 sites", "InZn3": "0.81 at 17 sites", "Zn4": "0.91 at 11 sites", "In3Zn": "0.92 at 3 sites", "InGaZn2": "0.97 at 9 sites", "Ga2Zn": "1.12 at 4 sites", "GaZn3": "1.13 at 8 sites", "Ga2Zn2": "1.68 at 4 sites"}}, "cell's_gap_eV": {"r²SCAN": 1.26, "HSE06": 2.4, "DD-PBE0": 3.3, "HISS": 3.3, "HSE06, relaxed": 2.43}, "lowest_at_charge_+1": [{"site": "O 144 (InZn3)", "its_metals_in_the_perfect_film_(and_how_many_O_each_has)": "Zn at 1.85 Å (4 O), Zn at 2.01 Å (4 O), Zn at 2.14 Å (4 O), In at 2.20 Å (6 O)", "hydrogen_is": "a hydroxyl", "hydrogen": [{"nearest_O_Å": 1.012, "next_O_Å": 1.54, "between_those_O_Å": 2.53, "nearest_O's_metals": "Zn at 1.97 Å (5 O), Zn at 1.97 Å (4 O), In at 2.30 Å (7 O)", "Bader_charge_e": 0.63}], "H's_wavenumbers_cm⁻¹": [2774, 1203, 1040], "film's_change": {"furthest_move": "Zn by 1.81 Å", "move_over_0.5_Å": "4 Zn and 11 O", "bonds_broken": "2 In–O and 6 Zn–O", "bonds_made": "2 In–O and 8 Zn–O"}, "atoms_within_3.5_Å_xyz": "H 0.00 0.00 0.00; O 0.65 0.12 -0.76; O -0.96 -0.63 1.04; Zn 0.83 -1.70 -1.50; Zn 0.31 1.94 -1.44; Zn 0.40 -1.60 1.98; Zn -1.91 -1.88 -0.12; O -1.83 1.67 -1.32; O 1.99 1.56 1.48; In 2.86 0.60 -0.34; Zn -2.02 0.48 2.13; O -0.15 3.13 0.20; O -0.73 -2.90 -1.35; Ga 0.61 2.65 1.84; O 2.79 -1.41 -1.23; O 1.39 -3.05 1.00", "formation_energy_eV": {"r²SCAN": -1.34, "HSE06": -1.25, "DD-PBE0": -0.9, "HISS": -1.11, "HSE06, relaxed": -1.29}}, {"site": "O 135 (In2Zn)", "its_metals_in_the_perfect_film_(and_how_many_O_each_has)": "Zn at 1.95 Å (4 O), In at 2.04 Å (5 O), In at 2.10 Å (6 O)", "hydrogen_is": "a hydroxyl", "hydrogen": [{"nearest_O_Å": 0.998, "next_O_Å": 1.59, "between_those_O_Å": 2.58, "nearest_O's_metals": "Zn at 2.07 Å (4 O), In at 2.22 Å (5 O)", "Bader_charge_e": 0.61}], "H's_wavenumbers_cm⁻¹": [3032, 1226, 982], "film's_change": {"furthest_move": "O by 1.94 Å", "move_over_0.5_Å": "9 O and 4 Zn", "bonds_broken": "2 In–O and 6 Zn–O", "bonds_made": "1 In–O and 6 Zn–O"}, "atoms_within_3.5_Å_xyz": "H 0.00 0.00 0.00; O -0.74 -0.65 -0.14; O 1.31 0.83 0.36; Zn 0.03 -2.00 -1.51; In -1.28 -1.01 1.98; O -0.56 2.37 -1.01; Ga 0.88 1.50 2.02; O -0.96 1.06 2.31; In 2.72 -0.64 -0.04; Zn 1.51 2.19 -1.10; In -1.32 0.99 -2.41; O 1.99 -2.09 -1.38; O -0.93 -1.01 -2.91; In -1.74 2.65 0.92; O 2.67 0.83 -2.05; O 2.40 -1.75 1.83", "formation_energy_eV": {"r²SCAN": -1.24, "HSE06": -1.19, "DD-PBE0": -0.84, "HISS": -1.08, "HSE06, relaxed": -1.15}}, {"site": "O 135 (In2Zn)", "its_metals_in_the_perfect_film_(and_how_many_O_each_has)": "Zn at 1.95 Å (4 O), In at 2.04 Å (5 O), In at 2.10 Å (6 O)", "hydrogen_is": "a hydroxyl", "hydrogen": [{"nearest_O_Å": 0.976, "next_O_Å": 1.84, "between_those_O_Å": 2.7, "nearest_O's_metals": "Zn at 2.04 Å (4 O), In at 2.20 Å (5 O), In at 2.51 Å (6 O)", "Bader_charge_e": 0.58}], "H's_wavenumbers_cm⁻¹": [3501, 1053, 772], "film's_change": {"furthest_move": "O by 1.24 Å", "move_over_0.5_Å": "7 O and 3 Zn", "bonds_broken": "3 In–O and 5 Zn–O", "bonds_made": "1 In–O and 4 Zn–O"}, "atoms_within_3.5_Å_xyz": "H 0.00 0.00 0.00; O 0.07 0.89 0.39; O -1.11 -1.45 -0.25; Zn -1.93 1.26 0.16; O 1.51 -1.30 1.43; O 1.00 0.10 -2.28; In 0.57 0.24 2.42; Zn 0.36 -2.52 0.57; Zn 2.08 -1.11 -1.25; O -1.53 1.33 -1.76; In 0.51 2.10 -1.77; In -1.34 -0.74 -2.40; Zn -2.31 -1.23 1.43; O -1.48 -0.13 2.92; O 1.49 -2.95 -1.05; O -3.46 0.12 0.48", "formation_energy_eV": {"r²SCAN": -1.19, "HSE06": -1.15, "DD-PBE0": -0.83, "HISS": -1.15, "HSE06, relaxed": -1.12}}], "lowest_H⁻_at_charge_−1,_from_158_starts": [{"hydrogen_is": "H on metal", "hydrogen": [{"nearest_O_Å": 2.091, "its_metals": "Ga at 1.53 Å (3 O), In at 2.32 Å (5 O)", "Bader_charge_e": -0.41}], "H's_wavenumbers_cm⁻¹": [2114, 683, 574], "film's_change": {"furthest_move": "O by 1.73 Å", "move_over_0.5_Å": "9 O and 2 Zn", "bonds_broken": "3 In–O, 1 Ga–O and 5 Zn–O", "bonds_made": "2 In–O, 1 Ga–O and 5 Zn–O"}, "atoms_within_3.5_Å_xyz": "H 0.00 0.00 0.00; Ga 0.89 0.79 -0.96; O -0.41 -1.85 0.89; In -1.60 -1.41 -0.91; Zn -0.40 -0.53 2.37; O -2.49 0.35 -0.08; Zn 1.63 -1.74 0.88; O -0.12 2.38 -1.07; O 2.66 0.84 -0.36; O 1.03 0.12 -2.64; O 1.68 -0.38 2.31; O -0.70 1.44 2.53; Zn -2.11 1.77 1.34; O 2.17 -2.20 -0.91; Ga 2.79 0.84 1.51; In -2.23 1.79 -1.69; O -1.98 -0.17 -2.70", "formation_energy_eV": {"r²SCAN": 0.88, "HSE06": 0.65, "DD-PBE0": 0.23, "HISS": 0.12, "HSE06, relaxed": 0.62}, "notes": ["It came from the search at a single site, whose runs are in that one's record.", "The film doesn't go back once this form is undone, but in r²SCAN stays 0.62 eV over where it began, which could hide a gain of its own."]}, {"hydrogen_is": "H on metal", "hydrogen": [{"nearest_O_Å": 2.549, "its_metals": "Zn at 1.62 Å (3 O), Zn at 1.96 Å (4 O)", "Bader_charge_e": -0.46}], "H's_wavenumbers_cm⁻¹": [1573, 756, 637], "film's_change": {"furthest_move": "O by 1.16 Å", "move_over_0.5_Å": "5 O and 1 Zn", "bonds_broken": "3 Zn–O", "bonds_made": "1 In–O and 3 Zn–O"}, "atoms_within_3.5_Å_xyz": "H 0.00 0.00 0.00; Zn -1.34 -0.23 0.88; Zn 0.94 -1.29 -1.14; Ga -1.08 0.98 -1.79; O -0.13 -0.41 -2.51; O 2.33 -1.36 0.20; O -2.63 0.34 -0.75; O -1.16 1.23 2.18; Zn -0.60 2.63 1.03; O -0.85 2.58 -0.99; O 0.01 -2.93 -0.76; O -2.02 -1.84 1.65; Zn 1.78 -1.70 2.04", "formation_energy_eV": {"r²SCAN": 0.91, "HSE06": 0.75, "DD-PBE0": 0.33, "HISS": 0.27, "HSE06, relaxed": 0.72}}, {"hydrogen_is": "H on metal", "hydrogen": [{"nearest_O_Å": 2.504, "its_metals": "Zn at 1.70 Å (3 O), In at 1.91 Å (5 O)", "Bader_charge_e": -0.47}], "H's_wavenumbers_cm⁻¹": [1634, 690, 534], "film's_change": {"furthest_move": "O by 1.18 Å", "move_over_0.5_Å": "2 O and 3 Zn", "bonds_broken": "1 In–O and 2 Zn–O", "bonds_made": "3 Zn–O"}, "atoms_within_3.5_Å_xyz": "H 0.00 0.00 0.00; Zn 1.09 -1.05 0.76; In -0.70 1.37 -1.14; O 1.03 0.19 2.27; Zn 1.49 1.71 1.10; O -1.98 -0.32 -1.80; O 0.70 -2.54 -0.56; O -2.38 1.60 0.18; In -1.17 -2.21 -1.49; O 0.68 0.95 -2.69; O 0.31 3.00 0.15; O 2.61 1.65 -0.54; Zn -0.60 -0.55 3.07; O 3.02 -1.22 0.48; O -2.16 -2.61 0.43", "formation_energy_eV": {"r²SCAN": 0.93, "HSE06": 0.73, "DD-PBE0": 0.31, "HISS": 0.24, "HSE06, relaxed": 0.7}}], "level_(+1/−1)_with_H⁻_alone_at_−1,_from_the_conduction_edge_eV": {"r²SCAN": 1.11, "HSE06": 0.95, "DD-PBE0": 0.57, "HISS": 0.63, "HSE06, relaxed": 0.96}, "methods_agree_on_its_sign": true, "lowest_hydroxyls_beside_two_trapped_electrons_at_charge_−1,_from_405_starts": [{"hydrogen_is": "a hydroxyl", "hydrogen": [{"nearest_O_Å": 1.002, "next_O_Å": 1.59, "between_those_O_Å": 2.58, "nearest_O's_metals": "Zn at 2.04 Å (5 O), Zn at 2.04 Å (4 O), Zn at 2.09 Å (4 O)", "Bader_charge_e": 0.62}], "trapped_electrons": {"of_the_highest_filled_level": "Zn with 3 O has 19% (and gains 0.51 e), Zn with 3 O has 13% (and gains 0.37 e)", "closest_of_those_metals": "Zn–Zn at 2.59 Å, against 2.92 in the perfect film"}, "H's_wavenumbers_cm⁻¹": [2951, 1177, 1022], "film's_change": {"furthest_move": "O by 2.99 Å", "move_over_0.5_Å": "10 O and 4 Zn", "bonds_broken": "3 In–O and 9 Zn–O", "bonds_made": "3 In–O and 10 Zn–O"}, "atoms_within_3.5_Å_xyz": "H 0.00 0.00 0.00; O -0.20 0.82 -0.54; O 0.51 -1.37 0.63; Zn 2.23 -0.30 0.67; Zn -2.24 0.88 -0.64; Zn -0.36 0.12 -2.50; Zn 0.51 2.53 0.33; O -2.46 -1.14 -0.62; Ga 0.09 -2.86 -0.32; O 2.09 1.71 1.12; Zn 0.49 -1.23 2.63; O -2.45 1.71 1.16; O -0.02 0.65 3.15; Ga -2.43 -1.89 1.05; Ga -1.79 0.87 2.61; O -1.97 -0.98 2.53; O -1.50 1.67 -2.67; O 3.30 -0.88 -0.74", "formation_energy_eV": {"r²SCAN": 0.52, "HSE06": 0.32, "DD-PBE0": -0.05, "HISS": 0.06, "HSE06, relaxed": 0.29}, "notes": ["Here, in r²SCAN, the highest filled level lies over the conduction edge or within 0.3 eV of it, so in a larger cell the band may take its electrons.", "The film doesn't go back once this form is undone, but in r²SCAN stays 0.33 eV over where it began, which could hide a gain of its own."]}, {"hydrogen_is": "a hydroxyl", "hydrogen": [{"nearest_O_Å": 0.994, "next_O_Å": 1.72, "between_those_O_Å": 2.7, "nearest_O's_metals": "Ga at 2.01 Å (5 O), Zn at 2.01 Å (4 O), Zn at 2.20 Å (4 O)", "Bader_charge_e": 0.62}], "trapped_electrons": {"of_the_highest_filled_level": "Zn with 3 O has 15% (and gains 0.44 e), In with 4 O has 11% (and gains 0.42 e), Zn with 3 O has 11% (and gains 0.31 e)", "closest_of_those_metals": "Zn–Zn at 2.64 Å, against 3.31 in the perfect film"}, "H's_wavenumbers_cm⁻¹": [3124, 1073, 953], "film's_change": {"furthest_move": "O by 2.98 Å", "move_over_0.5_Å": "6 O and 4 Zn", "bonds_broken": "1 In–O and 5 Zn–O", "bonds_made": "2 In–O, 1 Ga–O and 4 Zn–O"}, "atoms_within_3.5_Å_xyz": "H 0.00 0.00 0.00; O -0.84 0.53 -0.10; O 1.18 -1.24 0.22; Zn 0.13 -2.17 -1.14; Zn -2.32 -0.41 0.90; Ga -1.66 0.54 -1.93; O -0.71 -0.97 -2.44; Zn 2.73 -0.12 0.12; Zn -0.98 2.14 1.39; Zn 1.12 -2.09 1.95; O 0.63 2.95 0.82; O -1.92 0.85 2.37; Zn 0.05 3.09 -1.14; O -3.31 -0.02 -0.86; O 1.37 2.26 -2.23; O 2.81 0.37 2.00; O -1.54 2.39 -2.02; Zn 2.21 2.17 1.61", "formation_energy_eV": {"r²SCAN": 0.74, "HSE06": 0.54, "DD-PBE0": 0.16, "HISS": 0.27, "HSE06, relaxed": 0.52}, "notes": ["The film doesn't go back once this form is undone, but in r²SCAN stays 0.46 eV over where it began, which could hide a gain of its own."]}, {"hydrogen_is": "a hydroxyl", "hydrogen": [{"nearest_O_Å": 0.976, "next_O_Å": 2.08, "between_those_O_Å": 3.01, "nearest_O's_metals": "Ga at 2.01 Å (3 O), In at 2.17 Å (6 O), Zn at 2.34 Å (5 O)", "Bader_charge_e": 0.59}], "trapped_electrons": {"in_a_bond_whose_level_is_mixed_with_r²SCAN's_highest_valence_state,_or_lies_under_it": "Ga with 3 O (and gains 0.68 e), Ga with 3 O (and gains 0.51 e)", "closest_of_those_metals": "Ga–Ga at 2.46 Å, against 3.13 in the perfect film"}, "H's_wavenumbers_cm⁻¹": [3522, 1018, 717], "film's_change": {"furthest_move": "O by 2.46 Å", "move_over_0.5_Å": "9 O, 2 Zn and 1 In", "bonds_broken": "3 In–O, 2 Ga–O and 6 Zn–O", "bonds_made": "2 In–O, 1 Ga–O and 10 Zn–O"}, "atoms_within_3.5_Å_xyz": "H 0.00 0.00 0.00; O 0.89 0.17 0.37; O -2.06 -0.31 0.00; O -0.69 1.87 -1.09; Ga 0.71 1.35 1.99; Zn 1.33 1.77 -1.28; O -1.06 0.85 2.32; In -1.52 -1.26 1.83; In 2.48 -1.21 -0.14; In -1.59 0.39 -2.35; O -0.57 -2.79 0.70; In -2.25 1.76 0.69; O 2.43 0.28 -2.04; Zn -0.10 -2.78 -1.59; O -1.02 -1.59 -2.78", "formation_energy_eV": {"r²SCAN": 0.86, "HSE06": 0.6, "DD-PBE0": 0.2, "HISS": 0.26, "HSE06, relaxed": 0.57}, "notes": ["The film doesn't go back once this form is undone, but in r²SCAN stays 0.80 eV over where it began, which could hide a gain of its own."]}], "that_level_with_the_lower_of_H⁻_and_a_hydroxyl_beside_two_trapped_electrons_eV": {"r²SCAN": 0.93, "HSE06": 0.78, "DD-PBE0": 0.43, "HISS": 0.61, "HSE06, relaxed": 0.79}, "methods_agree_on_that_one's_sign": true, "note_on_it": "In r²SCAN it rests on a shallow trap, whose electrons the band may take in a larger cell.", "notes": ["The defect was undone at 96 minima of charge +1, and the film gained under 0.05 eV at each."], "run_times": ["rough r²SCAN relaxations of a search, in our DFT code, 176 runs (156 to 157 atoms): 112 to 3,606 s each on 4 vCPUs (AMD EPYC, Intel Xeon).", "r²SCAN single points at the search's sites, with the search for lower states, in our DFT code, 4 runs (157 atoms): 38 to 93 s each on one H200.", "r²SCAN single points at the search's sites, with the search for lower states, in our DFT code (157 atoms): 14 s on one H100.", "r²SCAN relaxation and single point, in our DFT code, 9 runs (157 atoms): 11 to 18 s each on one H200.", "single points in HSE06, DD-PBE0, HISS, with the search for lower states, in our DFT code, 22 runs (156 to 157 atoms): 34 to 57 s each on one H200.", "HSE06 relaxation and single point, in our DFT code, 10 runs (156 to 157 atoms): 18 to 41 s each on one H200.", "r²SCAN relaxation and single point, in our DFT code, 11 runs (156 to 157 atoms): 126 to 794 s each on 8 vCPUs (AMD EPYC, Intel Xeon).", "rough r²SCAN relaxations of a search, in our DFT code (156 atoms): 28 s on 8 vCPUs (AMD EPYC).", "single points in r²SCAN, HSE06, DD-PBE0, HISS, with the search for lower states, in our DFT code (156 atoms): 108 s on one H200.", "single points in HSE06, with the search for lower states, in our DFT code (156 atoms): 43 s on one H200.", "the whole cell's rough r²SCAN force constants, by finite differences, in our DFT code, 19 runs (157 atoms): 98 to 155 s each on one H200.", "r²SCAN saddle search and single point, in our DFT code, 12 runs (157 atoms): 12 to 22 s each on one H200.", "HSE06 saddle search and single point, in our DFT code, 12 runs (157 atoms): 23 to 51 s each on one H200.", "the molecule H₂ in each method, in our DFT code (2 atoms): 51 s on one H200.", "single points in HSE06, DD-PBE0, HISS, with the search for lower states, in our DFT code, 19 runs (157 atoms): 38 to 65 s each on one H100.", "HSE06 relaxation and single point, in our DFT code, 7 runs (157 atoms): 23 to 50 s each on one H100.", "the whole cell's rough r²SCAN force constants, by finite differences, in our DFT code, 13 runs (157 atoms): 107 to 144 s each on one H100.", "r²SCAN saddle search and single point, in our DFT code, 12 runs (157 atoms): 160 to 614 s each on 8 vCPUs (AMD EPYC, Intel Xeon).", "HSE06 saddle search and single point, in our DFT code, 12 runs (157 atoms): 25 to 35 s each on one H100.", "r²SCAN force constants by finite differences, in our DFT code, 9 runs (157 atoms): 11 to 21 s each on one H200.", "r²SCAN force constants by finite differences, in our DFT code, 4 runs (157 atoms): 282 to 1,029 s each on 8 vCPUs (AMD EPYC, Intel Xeon)."]}